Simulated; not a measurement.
{"formula": "Cu2ZnGeTe3S", "space_group": "Cm", "property": "point defect", "of": {"defect": "interstitial H"}, "method": {"name": "r²SCAN+rVV10 supercell at one k-point, searched from several starting structures in PBEsol, corrected for its size, and set against HSE06's band edges", "program": "VASP 6.6.1, with our DFT code for the band edges and the permittivity, and pydefect 0.10.1 for the correction", "known_error": "Hydrogen's levels were 0.07 eV from measured ones on average in eight semiconductors; formation energies were 0.5 eV off for Schottky and Frenkel pairs, nearly all in halides, and a like calculation of neutral oxygen vacancies was 0.8 eV off; those tests had no host whose gap r²SCAN closes."}, "notes": ["H₂ is taken as no richer than at 1000 K and 1 bar, and all else is at 0 K. Steam and hydrogen's other gaseous compounds are counted only as solids at 0 K, so in a crystal that hydrogen reduces easily the true formation energy is higher.", "The remaining notes are on the crystal's structure and ground state.", "r²SCAN+rVV10 puts Cu's and Ag's filled d levels too high, so such a compound's gap is typically 0.6 to 1.1 eV too narrow, and can close."], "caution": "Some of these results are doubtful; see the notes after them.", "values": {"host_band_gap_eV": 0.49, "stable_charges": [1, 0], "transition_levels": [{"charges": "+1/0", "above_valence_band_eV": 0.47, "below_conduction_band_eV": 0.02, "kind": "shallow donor"}], "formation_energy_with_fermi_level_at_valence_band_top_eV": {"+1": 1.45, "0": 1.91, "-1": 2.64}, "formation_energy_with_fermi_level_in_mid_gap_eV": 1.69, "growth_for_these_energies": {"favours_the_defect": "most", "chemical_potentials_from_elements_at_0_K_eV": {"H": -0.71}, "in_equilibrium_with": ["H₂ gas at 1000 K and 1 bar"]}}, "structure": {"cell": {"a": 8.185, "b": 8.263, "c": 7.051, "beta": 124.96}, "sites": [["Cu", "4b", 0, 0.2235, 0], ["Zn", "2a", 0.4655, 0, 0.4591], ["Ge", "2a", 0.0059, 0, 0.4673], ["Te", "2a", 0.613, 0, 0.2034], ["Te", "4b", 0.1221, 0.2503, 0.7407], ["S", "2a", 0.112, 0, 0.2246]], "relaxed_in": "r²SCAN+rVV10", "starting_structure": "a calculated one from the Open Quantum Materials Database"}, "ground_state": {"method": "r²SCAN+rVV10", "program": "our DFT code", "energy_above_hull_meV_per_atom": 61, "magnetic_order": "none"}, "notes_on_the_results": {"notes": ["Charges from +1 to −1 were calculated, in a supercell of 48 atoms whose images lie 10.9 Å apart. There, at one mean-value k-point, away from Γ, VASP relaxed twelve defect structures with PBEsol, and then, with r²SCAN+rVV10, the best at each charge that the defect held. A relaxation stops, often at its first step in the second functional, once it is predicted to gain under 4 meV more in the first or 8 meV in the second, and that gain is counted. One that runs out of steps may have up to 50 meV left. The size correction (after Kumagai and Oba) uses a static permittivity of 10.8 to 11.8 by axis, from our DFT code's perturbation theory with r²SCAN. That functional gives this crystal next to no gap, so the permittivity is a rough one, from a coarse k-mesh that avoids the points of high symmetry, and with the response to a field in HSE06.", "Aligned by the mean electrostatic potential, HSE06's valence-band top lies 0.41 eV below r²SCAN+rVV10's, and its conduction-band bottom 0.11 eV above r²SCAN+rVV10's, whose bands overlap by 0.03 eV with the supercell's settings. Since its bands meet or nearly do, r²SCAN+rVV10's edges needn't be the same states as HSE06's, so whatever rests on them is rough. Spin–orbit coupling is left out, and may narrow that gap by up to a few tenths of an eV. Unless it is said below, a deep level stays put while those edges move, so its depth changes by that edge's shift.", "The level (+1/0) is shallow: no deeper state of its electron was found by a search that began in PBEsol, and a hydrogen-like model with a calculated band mass of 0.23 free-electron masses binds it by roughly 0.024 eV. No negative state was found to be stable in the gap (though the crossing (+1/−1) lies only 0.11 eV inside the conduction band).", "At a charge of +1, it has 1 Cu at 1.62 Å and 1 Te at 1.82 Å.", "At a charge of −1 it or the atoms near it can rearrange, but the best such structure that was found misses being stable by 0.24 eV where it comes nearest: it has 1 Te at 1.68 Å.", "Only its likeliest places were calculated, so a lower one may have been missed. With so narrow a gap in r²SCAN the bands are far from parabolic, so the band mass is rough, and so is a shallow level's depth. Only the nearest neighbours are listed, so longer bonds may be left out."]}, "run_times": {"this_property": ["Our DFT code, r²SCAN single point, 2 runs (8 atoms): 25 s (60 k-points) and 35 s (200 k-points) on 4 vCPUs (Intel Xeon).", "Our DFT code, r²SCAN single point with band energies, 4 runs (8 atoms): from 14 s (100 k-points, bands at 4 k-points) to 1.8 min (128 k-points, bands at 1,053 k-points) on 4 vCPUs (Intel Xeon), summing to 3.5 min.", "Our DFT code, HSE06 single point with band energies, 2 runs (8 atoms, 75 k-points): 76 s (bands at 5 k-points) and 1.9 min (bands at 3 k-points) on 16 vCPUs (AMD EPYC).", "Our DFT code, HSE06 single point (8 atoms, 75 k-points): 72 s on 16 vCPUs (AMD EPYC).", "Our DFT code, r²SCAN DFPT permittivity and Born charges with their ground state, stopped by an error (8 atoms, 45 k-points): 2.6 min on 16 vCPUs (AMD EPYC).", "Our DFT code, HSE06 DFPT permittivity and Born charges with their ground state (8 atoms, 45 k-points): 14 min on 16 vCPUs (AMD EPYC).", "Our DFT code, r²SCAN DFPT Γ-point phonons with their ground state (8 atoms, 45 k-points): 30 min on 4 vCPUs (AMD EPYC 9R45).", "pydefect, finite-size charge corrections, 12 runs: 2 to 3 s each on 4 vCPUs (AMD EPYC), summing to 28 s.", "Its runs, timed or not, include those on the perfect crystal, and any on an element, but not those behind its hull of competing phases."]}}